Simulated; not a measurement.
{"formula": "HoAs", "space_group": "Fm-3m", "property": "optical response and colour of a metal", "method": {"name": "r²SCAN", "program": "our DFT code", "known_error": "In our tests on 21 metals, its reflectance near 633 nm missed the measured one by 4 percentage points in the median, but by 19 to 28 in copper, TiN and AuAl₂, and in an earlier test by 38 in VN."}, "notes": ["The spectrum is that of independent particles, without local fields or spin–orbit coupling. The free electrons' damping isn't calculated, but taken as 0.1 eV. The transitions between bands are smeared by 0.1 eV, and their lifetimes, which would smooth peaks and dips, are left out.", "A reflectance is a flat surface's at normal incidence, and the colour is that of its mirror reflection in daylight. They and ε are means over polarisations. The film is free-standing and has that mean ε, and the sunlight is AM1.5G. The sphere is far smaller than the wavelength, and a value for a range is a mean over photon energy.", "The 4f electrons of Ho are held in the core, so every transition from or to them is missing.", "The lowest plasmon is taken as the first energy at which ε₁ rises through zero with an ε₂ under 2, or under 5 if that zero is sharp. The strongest peak of energy loss can lie far higher. Over 8 eV ε₁ often grazes zero, so the plasmon can be many eV wide, and another zero could have counted. Its energy hasn't been tested against measurement.", "The remaining notes are on the crystal's structure and ground state.", "Ho is calculated as trivalent, with its 4f electrons held in the core, so their moment and levels are left out. Its PAW file is pslibrary's, regenerated with an added f projector that was set by agreement with VASP."], "structure": {"cell": {"a": 5.774}, "sites": [["Ho", "4a", 0, 0, 0], ["As", "4b", 0.5, 0.5, 0.5]], "relaxed_in": "r²SCAN", "starting_structure": "a measured one from the Crystallography Open Database"}, "values": {"unscreened_plasma_energy_of_free_electrons_eV": 2.04, "lowest_plasmon_eV": 11.4, "interband_onset_eV": null, "reflectance_percent": {"450 nm": 35, "550 nm": 35, "633 nm": 37, "650 nm": 38}, "permittivity_at_633_nm": {"ε1": 8.0, "ε2": 11}, "interband_ε2": {"0.5 eV": 1.7, "0.75 eV": 0.6, "1 eV": 6.5, "1.25 eV": 11, "1.5 eV": 13, "2 eV": 10, "3 eV": 9.4, "5 eV": 9.6}, "colour_CIELAB": {"L*": 66, "a*": 2, "b*": 1, "C*": 2}, "sunlight_absorbed_by_an_opaque_piece_percent": 63, "daylight_through_a_10_nm_film_percent": 40, "absorption_of_a_small_sphere_in_water_um2_per_um3": {"400 to 700 nm": 12, "700 to 1350 nm": 4.1}, "mean_interband_ε2_from_800_to_2500_nm": 6.5}, "ground_state": {"method": "r²SCAN", "program": "our DFT code", "energy_above_hull_meV_per_atom": 0, "magnetic_order_without_4f_moments": "none"}, "notes_on_the_results": {"notes": ["The mean ε₁ first rises through zero at 0.53 eV, but with an ε₂ of 4.1 that is too damped to count as a plasmon. With such a loss a zero counts only if its width is under a fifth of its energy, and this one's width is 0.13 eV, which depends on the assumed damping. The lowest zero that is sharp, or has little loss, is the plasmon at 11.40 eV.", "Up to 8 eV, the mean ε₂ of the transitions between bands has local peaks of 13 at 1.6 eV and 10 at 5.8 eV. It is already over 1 at 0.3 eV, the lowest energy that is looked at, so no onset is given. But it falls under 1 higher up. Counting only energies below 5 eV, it stays there longest from 0.58 eV, and that stretch ends at 0.80 eV. A clear window, in which it stays under 1 just above the plasmon, is looked for only where the plasmon lies under 5 eV.", "Between 0.5 and 5 eV, a small sphere of it in water absorbs with its most prominent peak at 0.50 eV, where its cross-section for each volume is 10 μm² per μm³ and ε is −2.0 + 4.9i. By 5 eV that cross-section has risen further, to 40. The sphere's plasmon needs ε₁ near −3.5 and a small ε₂."]}, "run_times": {"this_property": ["Our DFT code, r²SCAN single point with independent-particle optics (2 atoms, 11×11×11 k-mesh, 20 empty bands): 16 s on 4 vCPUs (AMD EPYC)."]}}